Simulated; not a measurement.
{"formula": "MnIn2HfO6", "space_group": "R3", "property": "band gap", "method": {"name": "HSE06, without phonons or spin–orbit coupling, but for the values that name the coupling", "program": "dft", "known_error": "In our tests on eight chalcogenides of divalent manganese, HSE06 missed the measured gap by 0.3 eV on average, and was about 1 eV too narrow in the one oxide."}, "notes": ["Whether the gap is direct is judged in the zone of the magnetic cell, which is twice as large as the crystal's primitive cell and folds its bands.", "Excitations within a partly filled d shell can absorb light far below this gap.", "That is with the moments along c, and is only an estimate, since a magnet's band edges may be other states in the two methods.", "The remaining notes are on the crystal's structure and ground state.", "r²SCAN+U can choose the wrong magnetic order, or give one to a crystal that really has none."], "structure": {"cell": {"a": 5.455, "c": 14.554}, "sites": [["Mn", "3a", 0, 0, 0], ["In", "3a", 0, 0, 0.2176], ["In", "3a", 0, 0, 0.718], ["Hf", "3a", 0, 0, 0.5068], ["O", "9b", 0.0003, 0.71, 0.6082], ["O", "9b", 0.0183, 0.3653, 0.7789]], "relaxed_in": "r²SCAN+U (U = 1.7 eV on Mn)", "starting_structure": "a calculated one from the Alexandria database"}, "values": {"band_gap_eV": 2.63, "gap_type": "indirect, but nearly direct", "least_direct_gap_eV": 2.64, "band_gap_with_spin_orbit_eV": 2.63, "sizes_of_the_largest_moments_within_atomic_spheres_μB": {"Mn": 4.22}}, "ground_state": {"method": "r²SCAN+U", "program": "dft", "energy_above_hull_meV_per_atom": 57, "band_gap_eV": 1.74, "band_gap_with_spin_orbit_eV": 1.74, "magnetic_order": "antiferromagnetic"}, "notes_on_the_results": {"notes": ["Spin–orbit coupling doesn't change the gap in r²SCAN+U on this structure, and so is taken not to change HSE06's."]}, "run_times": {"this_property": ["HSE06 single point with band energies (20 atoms, 32 k-points, bands at 1 k-point, spin-polarised): 65 s on 16 vCPUs (AMD EPYC)."]}}